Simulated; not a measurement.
{"formula": "Th2CH", "space_group": "P3m1", "property": "magnetic ground state among collinear orders", "method": {"name": "r²SCAN", "program": "dft", "known_error": "On metals with no moment on V to Ni or in an f shell in our tests, it told rightly whether a magnet has a net moment or is an antiferromagnet in 4 of 7, gave moments to 7 of 18 that have no magnetic order, and made weak magnets' moments several times too large. Its competing phases and elements may have used any of our builds. Put on one zero, their energies agreed within 0.13 meV per atom in nine of ten, but about one magnetic run in fifty ended in another state."}, "notes": ["The moments are spins alone, and a site's is that within a sphere whose radius is about 0.4 of its atom's shortest bond.", "A label such as Th1 counts that element's sites, in the structure's order.", "The values leave out spin–orbit coupling."], "caution": "Some of these results are doubtful; see the notes after them.", "values": {"magnetic_order": "antiferromagnetic", "kind_of_order_is_decided_in_this_method": true, "net_moment_μB_per_formula_unit": 0.0, "site_moments_μB": {"Th1": [0.05, -0.05], "Th2": [0.02, -0.02], "C": [0.03, -0.03]}, "list_of_orders": [{"order": "the ground state's order (spins opposed in 2/3 of the Th1–Th2 pairs at 3.64 Å and all of the Th1–Th1 pairs at 6.30 Å)", "energy_meV_per_magnetic_atom": -6.5}, {"order": "spins opposed in 1/3 of the Th1–Th2 pairs at 3.64 Å and none of the Th1–Th1 pairs at 6.30 Å", "energy_meV_per_magnetic_atom": -6.3}, {"order": "parallel spins", "energy_meV_per_magnetic_atom": 0}]}, "structure": {"cell": {"a": 3.77, "c": 6.292}, "sites": [["Th", "1a", 0, 0, 0], ["Th", "1b", "1/3", "2/3", 0.464], ["C", "1c", "2/3", "1/3", 0.2327], ["H", "1a", 0, 0, 0.6174]], "relaxed_in": "r²SCAN", "starting_structure": "a calculated one, made by putting other elements into a structure from the Materials Project or the Crystallography Open Database and relaxing it with the learned potential PET-OMat"}, "ground_state": {"method": "r²SCAN", "program": "dft", "energy_above_hull_meV_per_atom": 16}, "notes_on_the_results": {"notes": ["By their coarse meshes of k-points, the list's energies can be several meV off.", "Spins are opposed in 2/3 of the Th1–Th2 pairs at 3.64 Å and in 2/3 of the Th1–Th1 pairs at 3.77 Å. Each spin is spread over several atoms or lies between them. The spin density's absolute value adds up to 0.75 μB per formula unit, and the moments within atomic spheres, without their signs, to 0.11. The state that counts as parallel spins has a net moment of 0.72 μB per formula unit. DFT often gives a metal weak moments that the real one lacks, so this one's may not be real.", "This is the lowest state found from 11 collinear starts. The list's distances and energies, per Th, are from rougher runs with fewer k-points, on the structure relaxed from parallel spins. With the two compared states relaxed and with the full k-points, this state lies 9.2 meV per Th below parallel spins. Most of the moment lies outside the spheres of the atoms that count as magnetic, so these energies aren't couplings between those atoms' spins. The list leaves out the starts that lost their opposed spins, or that were compared only on other k-points, and some higher states."]}}